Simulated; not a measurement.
{"film": "amorphous Ga–Zn oxide (Ga:Zn = 5:1)", "defect": "two H in an oxygen vacancy", "method": "Plane-wave PAW DFT in VASP 6.6.1, with the potentials In_d, Ga_d_GW, Zn, O and H, at 450 eV, in a periodic amorphous cell of about 72 metal atoms, made self-consistent at the one k-point (¼, ¼, ¼). Each run begins with a rough one in PBEsol, which in a charged cell gives a BRMIX warning, as it starts from neutral atoms. Every run is a single point at a structure that r²SCAN relaxed in our DFT code, in a cell that a learned potential had quenched. A defect's structure is a minimum from a search about one site. It needn't be the lowest there, nor its charge the stable one. The cell has one defect for about 100 O, and a uniform background cancels any charge. Its O are matched to the perfect film's by the least movement, which also names any vacant site, and a distance from the defect is from the nearest of that site and its H. r²SCAN and LAK are meta-GGAs, and HSE06 is a screened hybrid. A quadrupole coupling, as NMR sees it, is C_Q = eQV_zz/h, where V_zz is the largest principal value in size of the electric field gradient at the nucleus, with the atoms at rest and no spin. η is that tensor's asymmetry, from 0 to 1, and near 1 the sign of C_Q means little. Q is 2.85783 for ²H, −25.58 for ¹⁷O, 772 for ¹¹⁵In, 107 for ⁷¹Ga and 122 for ⁶⁷Zn, in mb (Pyykkö, Mol. Phys. 116, 1328, 2018), the last good to 8%. The cores are frozen, so their polarisation is left out. The atoms described are any H, any hydroxyl's O, the nearest metal to any H on metal and, where electrons are trapped, the nearby metal or pair of metals whose spheres gain most s electrons in r²SCAN. Beside an H, those must also match the metals that hold the electrons in our DFT code. If that leaves no O or no metal, the most changed one is added, which is that within 4 Å whose 1s level the defect moves most, up or down. In, Ga and Zn count as bonded to O within 2.65, 2.35 and 2.5 Å, and to H within 2.45, 2.2 and 2.25, and H to O within 1.3.", "film's_making": "The film is modelled by 8 cubic, periodic and stoichiometric cells of 174 atoms, with no surface and no hydrogen of their own. A learned potential cooled each from a melt, at 10 K/ps from 1,900 to 700 K, at no pressure. r²SCAN relaxed the cells to zero pressure, though a cube keeps a shear stress of about 1 GPa, and aged them: it put a vacancy (neutral, and +2) or a proton at each O, or a hydride beside each metal atom, relaxed, undid that and relaxed again, and kept any form that was over 0.04 eV lower with no O–O or metal–metal bond. A wider search can still find lower ones. A sputtered or ALD film isn't made so, and its structure may differ.", "known_errors": "Against PySCF's r²SCAN with all electrons in 11 small molecules, the gradients at In, Ga and Zn were on average 10 to 12% too small with the usual potentials, and 2 to 4% with semicore ones, which free the next s and p shells. With either they were about 4% too small at O, and 3% too large at H. In four cells of amorphous InGaZnO₄, semicore potentials raised In's by 10%, Ga's by 9% and Zn's by 4%. No value here is corrected for that. In five defects' cells with the usual potentials, a cutoff of 600 eV or four k-points moved an element's in r²SCAN by under 1% on average. No larger cell was tried, and no second code has repeated a film.", "lab_check": "Against seven measured couplings of Zn, Ga and O in crystalline oxides and hydroxides, r²SCAN's median miss was 20%, which misses our bar of 15%, LAK's 20% and HSE06's 18%. r²SCAN's were 20 to 26% too small at three Ga, 43% at the one Zn, and up to 17% too large at three O. With semicore potentials, which we tried afterwards, its median miss was 18%. We found none at In or H, or in a film.", "series": "Quadrupole couplings: pairs of H in oxygen vacancies in amorphous Ga–Zn oxide (Ga:Zn = 5:1)", "cell": {"name": "cell 3, site 162", "atoms_with_no_defect": "Ga60 Zn12 O102", "side_Å": 12.83, "film's_density_g/cm³": 5.2}, "charge": "0", "hydrogen_is": "two H on metals", "metals_about_the_vacant_site_in_the_perfect_film": "Ga3", "atoms_within_4_Å_of_the_defect_or_described_below,_by_their_numbers_in_this_cell,_xyz_in_Å": "the vacant site: -0.95 2.84 -2.01; H 173: 0.00 0.00 0.00; H 174: -0.72 3.19 -2.42; Ga 23: -1.03 1.02 -0.90; Ga 57: -2.21 2.74 -3.20; Ga 16: 0.14 4.12 -1.23; Ga 35: -1.15 -1.38 0.32; O 148: -2.66 1.75 -1.69; O 96: -0.07 0.90 -2.63; O 165: 0.11 2.61 -0.06; O 161: 0.39 5.28 -2.80; O 159: -1.57 -0.92 -1.56; O 94: -1.08 -0.88 2.18; O 77: -1.65 4.16 -4.66; O 122: -2.42 0.79 0.62; O 152: 0.29 -2.60 0.28; Ga 0: 0.13 4.73 -4.49; Zn 66: 1.39 1.83 -3.44; O 126: -3.23 4.23 -2.63; Zn 70: 1.75 -2.01 -0.91; O 75: -1.24 5.26 -0.49; Ga 2: -2.97 4.79 -0.92; O 102: 1.24 3.25 -4.80; O 105: 2.68 1.43 0.96; Zn 71: -1.86 0.83 2.47; O 84: 2.89 -0.47 -1.47; O 91: -2.63 1.88 -4.78; O 104: 2.50 2.53 -1.95; O 113: -3.08 3.55 0.47; Ga 22: 1.23 2.77 1.50; Ga 5: 3.12 1.22 -0.81; Ga 50: -0.30 -0.77 -3.41; O 162: 1.55 5.19 -0.62; Ga 52: -3.81 1.90 -0.14; O 146: 0.73 -2.19 -2.70; Ga 59: 0.21 -1.48 3.27; O 166: -2.85 -2.15 0.48; O 95: 0.87 1.76 3.09; Ga 56: -3.16 5.43 -4.08; O 114: 2.04 -1.08 2.95", "nuclei": [{"nucleus": "²H of atom 173", "is": "an H on metal", "neighbours_(and_how_many_O_each_metal_has)": "Ga at 1.71 Å (5 O), Ga at 1.82 Å (4 O); nearest O at 2.40 and 2.58 Å", "C_Q_MHz": {"r²SCAN": -0.036, "LAK": -0.038, "HSE06": -0.038}, "η": {"r²SCAN": 0.94, "LAK": 0.98, "HSE06": 0.92}}, {"nucleus": "²H of atom 174", "is": "an H on metal", "neighbours_(and_how_many_O_each_metal_has)": "Ga at 1.74 Å (4 O), Ga at 1.74 Å (4 O); nearest O at 2.39 and 2.39 Å", "C_Q_MHz": {"r²SCAN": 0.074, "LAK": 0.076, "HSE06": 0.078}, "η": {"r²SCAN": 0.06, "LAK": 0.06, "HSE06": 0.07}}, {"nucleus": "¹⁷O of atom 159", "is": "the most changed O within 4 Å", "neighbours_(and_how_many_O_each_metal_has)": "Ga at 1.84 Å (4 O), Ga at 1.98 Å (4 O), Ga at 2.12 Å (5 O), Ga at 2.25 Å (5 O)", "from_the_defect_Å": 2.4, "in_the_perfect_film": "Ga at 1.86 Å (4 O), Ga at 1.88 Å (4 O), Ga at 1.98 Å (5 O)", "moved_from_there_Å": 0.06, "in_the_perfect_film_in_r²SCAN": {"C_Q_MHz": -5.04, "η": 1.0}, "C_Q_MHz": {"r²SCAN": -3.99, "LAK": -3.83, "HSE06": -4.11}, "η": {"r²SCAN": 0.52, "LAK": 0.48, "HSE06": 0.53}}, {"nucleus": "⁷¹Ga of atom 23", "is": "the nearest metal to an H on metal", "neighbours": "O at 1.95, 1.98, 2.07, 2.12 and 2.13 Å; H at 1.71 Å; nearest metal Ga at 2.69 Å", "from_the_defect_Å": 1.71, "in_the_perfect_film": "O at 1.88, 1.91, 1.95, 1.96 and 1.98 Å; nearest metal Ga at 2.71 Å", "moved_from_there_Å": 0.74, "in_the_perfect_film_in_r²SCAN": {"C_Q_MHz": 24.6, "η": 0.51}, "C_Q_MHz": {"r²SCAN": 17.9, "LAK": 18.2, "HSE06": 18.4}, "η": {"r²SCAN": 0.87, "LAK": 0.86, "HSE06": 0.86}}, {"nucleus": "⁷¹Ga of atom 16", "is": "the nearest metal to an H on metal", "neighbours": "O at 1.88, 1.90, 1.94 and 1.97 Å; H at 1.74 Å; nearest metal Ga at 2.93 Å", "from_the_defect_Å": 1.74, "in_the_perfect_film": "O at 1.87, 1.89, 1.95, 1.96 and 2.05 Å; nearest metal Ga at 2.98 Å", "moved_from_there_Å": 0.25, "in_the_perfect_film_in_r²SCAN": {"C_Q_MHz": 22.5, "η": 0.82}, "C_Q_MHz": {"r²SCAN": 21.8, "LAK": 22.1, "HSE06": 22.6}, "η": {"r²SCAN": 0.4, "LAK": 0.39, "HSE06": 0.43}}], "other_atoms_within_4_Å": {"columns": "the atom (and its neighbours), its distance from the defect in Å, C_Q in MHz in the perfect film in r²SCAN, the same here in r²SCAN, LAK and HSE06, and η here in r²SCAN", "rows": ["Ga 57 (4 O and 1 H, was 5 O) 1.74 18.5 20.8 20.9 21.7 0.93", "Ga 35 (4 O and 1 H, was 4 O) 1.82 20.3 15.1 15.0 15.3 0.64", "O 148 (Ga3) 2.05 -4.73 5.53 5.26 5.67 0.48", "O 96 (Ga2Zn) 2.22 4.51 4.51 4.20 4.72 0.46", "O 165 (Ga3, was Ga2Zn) 2.23 4.74 6.18 5.89 6.37 0.39", "O 161 (Ga3) 2.39 4.63 4.57 4.22 4.77 0.43", "O 94 (Ga2Zn) 2.58 4.97 4.67 4.28 4.88 0.29", "O 77 (Ga4) 2.60 2.69 2.75 2.70 2.81 0.88", "O 122 (Ga2Zn2, was Ga2Zn) 2.62 -3.24 2.27 2.13 2.40 0.51", "O 152 (Ga2Zn) 2.63 5.83 5.61 5.30 5.76 0.39", "Ga 0 (4 O) 2.71 -11.0 -8.8 -8.7 -9.1 0.67", "Zn 66 (4 O) 2.71 -16.7 -14.4 -14.6 -14.9 0.69", "O 126 (Ga3) 2.72 4.01 4.16 3.83 4.35 0.66", "Zn 70 (4 O) 2.81 -17.5 -17.7 -17.9 -18.3 0.70", "O 75 (Ga3, was Ga3Zn) 2.87 4.25 4.78 4.53 4.94 0.35", "Ga 2 (4 O) 3.01 14.6 17.2 17.1 17.8 0.22", "O 102 (Ga2Zn) 3.08 5.69 5.66 5.24 5.87 0.30", "O 105 (Ga3) 3.19 5.70 5.93 5.56 6.12 0.37", "Zn 71 (4 O) 3.20 -13.5 -22.8 -23.1 -23.8 0.81", "O 84 (Ga2Zn) 3.27 6.29 6.05 5.65 6.23 0.28", "O 91 (Ga2Zn) 3.30 4.37 4.62 4.27 4.86 0.42", "O 104 (Ga2Zn) 3.32 5.03 4.90 4.66 5.06 0.81", "O 113 (Ga3Zn) 3.34 3.36 2.97 2.79 3.05 0.31", "Ga 22 (5 O, was 4 O) 3.38 20.2 12.5 12.8 13.0 0.73", "Ga 5 (4 O) 3.45 17.6 19.3 19.3 20.0 0.27", "Ga 50 (5 O, was 4 O) 3.50 19.1 18.5 18.7 19.0 0.69", "O 162 (Ga3) 3.52 3.71 3.60 3.37 3.76 0.87", "Ga 52 (5 O) 3.54 15.8 18.6 18.6 19.2 0.90", "O 146 (Ga2Zn) 3.55 5.09 5.40 5.08 5.56 0.81", "Ga 59 (4 O) 3.59 17.7 23.3 23.2 24.0 0.40", "O 166 (Ga2Zn) 3.60 5.71 5.58 5.21 5.77 0.46", "O 95 (Ga3) 3.66 4.54 4.83 4.51 5.05 0.36", "Ga 56 (5 O) 3.70 -15.7 -16.1 -16.3 -16.8 0.65", "O 114 (Ga3) 3.75 5.22 5.24 4.88 5.39 0.55"]}, "run_times": ["r²SCAN ground state, with core levels and field gradients, in VASP, 2 runs (174 to 175 atoms): 528 to 633 s each on 16 vCPUs (AMD EPYC, Intel Xeon).", "LAK ground state, with core levels and field gradients, in VASP (175 atoms): 695 s on 16 vCPUs (AMD EPYC).", "HSE06 ground state, with core levels and field gradients, in VASP (175 atoms): 3,657 s on 16 vCPUs (Intel Xeon)."]}